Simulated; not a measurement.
{"formula": "NaSr2MnH6", "space_group": "Fm-3m", "property": "band gap", "method": {"name": "HSE06, without phonons or spin–orbit coupling, but for the values that name the coupling", "program": "dft", "known_error": "In our tests on eight compounds of Cr, Fe, Co or Ni without moments, HSE06's gap was always wider than the measured one, by 0.5 to 2.3 eV, about as much as it lay above plain r²SCAN's."}, "notes": ["HSE06's band edges were sought on its k-mesh, at points where the ground state's bands lie at or near their edges, and where its own levels pointed to a narrower gap. So a place that symmetry doesn't fix is usually taken from those bands, and is only rough.", "Coordinates of k are in the reciprocal axes of the conventional cell."], "values": {"band_gap_eV": 3.07, "gap_type": "indirect, but nearly direct", "valence_top_at": "W", "conduction_bottom_at": "near k = (1, 0.2, 0.2)", "least_direct_gap_eV": 3.09, "least_direct_gap_at": "X", "band_gap_with_spin_orbit_eV": 3.06}, "structure": {"cell": {"a": 7.677}, "sites": [["Na", "4a", 0, 0, 0], ["Sr", "8c", 0.25, 0.25, 0.25], ["Mn", "4b", 0.5, 0.5, 0.5], ["H", "24e", 0.2781, 0, 0]], "relaxed_in": "r²SCAN", "starting_structure": "a calculated one from the Open Quantum Materials Database"}, "ground_state": {"method": "r²SCAN", "program": "dft", "energy_above_hull_meV_per_atom": 60, "band_gap_eV": 1.46, "magnetic_order": "none"}, "notes_on_the_results": {"notes": ["At their nearest, the two edges' k-points lie 0.30 Å⁻¹ apart.", "The gap with spin–orbit coupling is HSE06's, less the 0.01 eV that the coupling takes from the gap in r²SCAN on this structure."]}, "run_times": {"this_property": ["HSE06 single point with band energies (10 atoms, 5×5×5 k-mesh, bands at 3 k-points): 11 s on 16 vCPUs (Intel Xeon).", "r²SCAN+SOC single point with band energies (10 atoms, 5×5×5 k-mesh, with a search for the band edges over many further k-points): 11 s on 16 vCPUs (Intel Xeon).", "Together these used 5.9 vCPU-minutes.", "Of these, the runs added for a study of the band edges with spin–orbit coupling (methods run: r²SCAN+SOC) used 2.9 vCPU-minutes.", "A calculation may also rest on runs that weren't added for it."]}}